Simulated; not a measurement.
{"formula": "BaRhRuO6", "space_group": "P312", "property": "Bader charges", "method": {"name": "r²SCAN, with Bader's analysis of the density", "program": "our DFT code", "known_error": "In our tests on over 100 crystals, our DFT code's and VASP's mean charges of an element differed by 0.01 e in the median, and by about 0.3 e at most, in perchlorates, where our DFT code's match a calculation with all the electrons."}, "notes": ["A Bader charge is not an oxidation state: in a salt it's usually smaller, and in an alloy it also counts how the atoms share the space.", "Our own script averages the atoms' charges, and gives any maximum of the density on a bond between two like atoms of a non-metal or metalloid to those atoms.", "The remaining notes are on the crystal's structure and ground state.", "The ground state leaves out spin–orbit coupling, which is strong on Rh and Ru, and can change or remove the moments, and with them the order and any gap.", "r²SCAN can choose the wrong magnetic order, or give one to a crystal that really has none."], "caution": "The crystal's structure or ground state is in some doubt; see the notes after the results.", "structure": {"cell": {"a": 5.246, "c": 5.595}, "sites": [["Ba", "1a", 0, 0, 0], ["Rh", "1d", "1/3", "2/3", 0.5], ["Ru", "1f", "2/3", "1/3", 0.5], ["O", "6l", 0.3936, 0.0052, 0.3091]], "relaxed_in": "r²SCAN", "starting_structure": "a calculated one from the Alexandria database"}, "values": {"mean_charges_e": {"Ba": 1.71, "Rh": 1.75, "Ru": 2.18, "O": -0.94}, "mean_basin_volumes_Å3": {"Ba": 25.5, "Rh": 10.7, "Ru": 9.8, "O": 14.5}}, "ground_state": {"method": "r²SCAN", "program": "our DFT code", "energy_above_hull_meV_per_atom": 21, "magnetic_order": "antiferromagnetic"}, "notes_on_the_results": {"notes": ["The remaining notes are on the crystal's structure and ground state.", "Without a U, the gap in r²SCAN of a compound with moments on an open d shell can be several times too narrow."]}, "run_times": {"this_property": ["Our DFT code, r²SCAN single point with Bader charges (18 atoms, 500 k-points, spin-polarised): 54 s on 16 vCPUs (AMD EPYC)."]}}